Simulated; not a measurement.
{"formula": "Na2LiAlH6", "space_group": "Fm-3m", "property": "Bader charges", "method": {"name": "r²SCAN, with Bader's analysis of the density", "program": "our DFT code", "known_error": "In our tests on over 100 crystals, our DFT code's and VASP's mean charges of an element differed by 0.01 e in the median, and by about 0.3 e at most, in perchlorates, where our DFT code's match a calculation with all the electrons."}, "notes": ["A Bader charge is not an oxidation state: in a salt it's usually smaller, and in an alloy it also counts how the atoms share the space.", "Our own script averages the atoms' charges, and gives any maximum of the density on a bond between two like atoms of a non-metal or metalloid to those atoms.", "The remaining notes are on the crystal's structure and ground state.", "The gap in r²SCAN is typically 20 to 30% too narrow, by our tests."], "structure": {"cell": {"a": 7.29}, "sites": [["Na", "8c", 0.25, 0.25, 0.25], ["Li", "4a", 0, 0, 0], ["Al", "4b", 0.5, 0.5, 0.5], ["H", "24e", 0.2617, 0, 0]], "relaxed_in": "r²SCAN", "starting_structure": "a calculated one from the Materials Project"}, "values": {"mean_charges_e": {"Na": 0.88, "Li": 0.87, "Al": 2.36, "H": -0.83}, "mean_basin_volumes_Å3": {"Na": 9.0, "Li": 3.4, "Al": 4.4, "H": 11.8}}, "ground_state": {"method": "r²SCAN", "program": "our DFT code", "energy_above_hull_meV_per_atom": 0, "magnetic_order": "none"}, "run_times": {"this_property": ["Our DFT code, r²SCAN single point with Bader charges (10 atoms, 7×7×7 k-mesh): 5 s on 4 vCPUs (AMD EPYC)."]}}